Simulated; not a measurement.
{"material": "amorphous Fe₇₉B₁₆C₅", "nominal_atomic_percent": {"B": 16.0, "C": 5.0, "Fe": 79.0}, "how_its_cells_were_made": "The learned potential PET-OMat-S 1.0 cooled 4 melts of about 100 atoms (starting temperature 2400 to 2600 K) at 67 to 73 K/ps, with its pressure corrected to DFT's, to 45% of their starting temperature, and then to 300 K in a few ps. VASP, in r²SCAN at one k-point, with collinear spin from a ferromagnetic start, then relaxed each glass's atoms and volume at 0 K. So fast a quench leaves more disorder than a real glass has, and the composition may really crystallise or unmix.", "cell": "Number 2 of 4. One cell's values scatter about the glass's.", "atoms_in_the_cell": {"B": 16, "C": 5, "Fe": 79}, "structure": {"method": "A learned potential's quench, relaxed in r²SCAN by VASP.", "cubic_cell_side_angstrom": 10.163, "positions_angstrom": {"B": [[8.81, 2.57, 3.96], [6.68, 5.79, 9.65], [9.7, 0.33, 7.79], [9.27, 5.03, 0.73], [1.55, 4.63, 6.01], [5.89, 7.92, 0.94], [2.77, 9.14, 1.41], [7.65, 0.71, 1.37], [8.49, 3.49, 1.05], [4.73, 6.5, 4.0], [2.75, 1.22, 7.01], [0.93, 1.44, 0.51], [1.83, 9.6, 4.38], [7.24, 8.78, 7.73], [1.94, 2.91, 9.94], [4.74, 10.09, 5.25]], "C": [[1.61, 6.38, 8.71], [0.94, 6.75, 1.37], [9.88, 7.57, 3.92], [6.09, 3.45, 4.0], [3.23, 3.95, 2.96]], "Fe": [[5.1, 4.66, 2.71], [1.27, 5.01, 0.34], [6.43, 6.73, 2.83], [1.02, 0.15, 6.29], [1.24, 4.16, 8.16], [2.93, 1.16, 4.9], [3.29, 5.25, 4.65], [7.53, 0.74, 7.77], [1.1, 9.46, 0.11], [7.8, 4.72, 6.69], [8.8, 6.49, 5.26], [5.8, 5.1, 5.28], [3.52, 7.68, 8.48], [4.78, 1.49, 6.56], [2.33, 5.64, 2.47], [3.57, 2.05, 2.73], [3.56, 3.75, 0.87], [5.31, 1.13, 9.09], [9.0, 8.84, 6.56], [9.88, 9.57, 4.11], [1.22, 1.42, 8.53], [2.39, 7.32, 0.33], [8.05, 6.76, 8.1], [9.1, 1.25, 5.83], [3.53, 2.61, 8.6], [5.58, 1.23, 3.89], [3.18, 10.09, 8.47], [6.39, 9.34, 2.29], [7.96, 8.21, 3.83], [10.14, 6.01, 7.19], [8.14, 4.53, 9.14], [4.88, 6.13, 0.5], [4.38, 3.15, 4.77], [5.96, 7.6, 8.93], [7.16, 2.77, 2.5], [1.45, 0.38, 2.36], [3.35, 5.22, 9.03], [2.93, 7.55, 4.39], [9.46, 6.5, 2.33], [2.25, 6.4, 6.76], [3.03, 1.09, 0.52], [10.05, 3.13, 10.07], [6.34, 3.02, 7.71], [0.53, 1.66, 4.1], [7.8, 7.19, 0.61], [6.92, 9.63, 9.98], [5.5, 1.26, 1.36], [9.14, 2.68, 7.79], [6.95, 9.97, 5.52], [7.44, 2.2, 9.99], [8.97, 8.8, 9.0], [6.8, 7.36, 6.15], [5.63, 5.38, 7.94], [9.26, 0.78, 9.79], [1.41, 2.56, 6.38], [1.82, 3.53, 4.25], [3.69, 9.76, 3.22], [1.1, 8.4, 8.06], [1.54, 2.95, 1.89], [4.48, 6.89, 6.3], [3.13, 9.12, 6.22], [5.41, 8.39, 4.43], [5.62, 3.77, 10.0], [4.15, 7.65, 2.19], [5.31, 9.28, 7.31], [9.75, 4.08, 2.69], [10.07, 6.79, 9.8], [7.16, 2.58, 5.41], [0.76, 5.85, 4.39], [4.44, 9.2, 0.22], [9.72, 3.82, 5.45], [1.36, 8.1, 2.7], [9.44, 1.7, 1.92], [7.24, 4.99, 1.4], [0.87, 7.99, 5.51], [9.09, 9.19, 1.53], [8.01, 0.67, 3.54], [3.67, 4.14, 6.78], [7.79, 4.72, 3.93]]}}, "density": {"method": "The volume that VASP's r²SCAN gave after the learned potential's quench.", "known_error": "Against 31 measured amorphous metals it was 3% high on average, and its root-mean-square error in a change was 9%.", "g_per_cm3": 7.35}}